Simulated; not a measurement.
{"material": "amorphous Ta₅₇La₄₃ oxide", "family": "optical oxide films and glasses", "design": {"base": "Ta", "second": "La", "second_percent": 43, "third": null, "third_percent": 0, "fourth": null, "fourth_percent": 0}, "nominal_atomic_percent": {"La": 14.01, "O": 67.43, "Ta": 18.57}, "method": "One cell of this glass, which learned potentials quenched from the melt and DFT then relaxed. One cell's values scatter about the glass's. Springs kept the hot anions from pairing. So fast a quench leaves more disorder than a real glass has, and the composition may really crystallise or unmix. VASP then calculated the cells in r²SCAN+rVV10 at one k-point, without spin. A cell counts as relaxed if no force is over 0.15 eV/Å. A learned potential proposes how the ions follow a strain or a field, and directions in which it slides are pinned. That can leave one cell's modulus a fifth too high. The moduli are Voigt's averages, an upper bound. Neighbours are counted within 1.32 times the cation's usual distance to its three nearest anions, and their means are over the cations. The mean bond length averages each kind of bond's median. The formation energy is from the elements' crystals and molecules, whose runs had their own cutoff and k-meshes, with no correction. The electrons' responses are plain r²SCAN's. The spectrum is of independent electrons on a finer mesh, with the empty bands raised by HSE06's shift. Tauc's line is fitted where α is 30,000 to 200,000 per cm, and no gap is given where it ends well below the cells' lowest transitions. The index is at 633 nm, from ε∞ in a finite field, with that spectrum's dispersion.", "check_against_measurements": {"summary": "Against measurements on dense films and bulk glasses of oxides and oxynitrides, this method's mean error, and its root-mean-square error in a change, were: density 1% low and 5% (45 cases); Young's modulus 18% low and 21% (29 cases); index 1% high and 3% (34 cases); dielectric constant κ 3% low and 37% (76 cases); Tauc gap 13% low and 23% (31 cases, and 1 with no value). Over amorphous materials of all sorts, they were 1% high and 2% for 50 bond lengths, and 1% high and 13% for 53 coordination numbers. No formation energy or thermal conductivity was compared.", "properties": {"density": {"bar": "met", "least_change_taken_as_resolved": "12%"}, "Young's modulus": {"bar": "missed, with an error in a change of 21% (23% among films), against a bar of 11% and 64% for predicting no change", "least_change_taken_as_resolved": "26%"}, "refractive index": {"bar": "missed, with an error in a change of 4.1% among films, against a bar of 3.5% and 19% for predicting no change", "least_change_taken_as_resolved": "7%"}, "dielectric constant κ": {"bar": "missed, with an error in a change of 37% (45% among films), against a bar of 15% and 90% for predicting no change", "least_change_taken_as_resolved": "57%"}, "Tauc gap": {"bar": "missed, with an error in a change of 23%, against a bar of 9% and 39% for predicting no change", "least_change_taken_as_resolved": "26%"}, "mean bond length": {"bar": "missed, with an error in a change of 2.7% among films, against a bar of 2% and 22% for predicting no change", "least_change_taken_as_resolved": "4%"}, "mean coordination number": {"bar": "missed, with an error in a change of 13% (15% among films), against a bar of 10% and 69% for predicting no change", "least_change_taken_as_resolved": "17%"}}}, "known_limit": "In the comparison with measurements, five of nine films with much La or Zr had a calculated κ of 1.6 to 1.8 times the measured one, though two of LaLuO₃ had a third too little. So a rise in κ that comes from adding either may not be real.", "atoms_in_the_cell": {"La": 14, "O": 66, "Ta": 18}, "density_g_per_cm3": 7.143, "youngs_modulus_gpa": 77.537, "mean_coordination": 6.406, "mean_bond_length_angstrom": 2.232, "formation_energy_ev_per_atom": -3.373, "static_dielectric_constant": 19.033, "refractive_index": 2.047, "tauc_gap_ev": 5.004, "bulk_modulus_gpa": 83.892, "shear_modulus_gpa": 28.804, "electronic_dielectric_constant": 4.046, "hse06_gap_between_levels_at_gamma_ev": 4.6, "failures": [], "structure_from_the_learned_potential": {"cubic_cell_side_angstrom": 11.44, "positions_angstrom": {"La": [[1.942, 2.886, 2.9], [7.383, 0.567, 0.916], [4.474, 1.758, 8.749], [1.104, 10.863, 8.14], [8.841, 1.081, 8.122], [10.602, 5.73, 0.793], [0.357, 10.831, 4.004], [0.358, 6.766, 7.419], [3.637, 4.83, 11.219], [5.096, 8.709, 0.057], [9.05, 5.845, 4.746], [1.251, 8.456, 11.217], [6.0, 8.793, 6.535], [3.74, 5.211, 5.687]], "O": [[6.571, 8.284, 2.044], [8.607, 10.184, 10.284], [1.537, 9.932, 5.871], [1.818, 7.041, 5.444], [8.058, 6.938, 9.569], [0.092, 9.948, 1.621], [2.538, 5.356, 3.499], [2.727, 1.572, 1.044], [10.24, 10.791, 7.176], [8.41, 1.812, 5.83], [8.731, 9.926, 1.613], [6.082, 1.011, 4.958], [8.464, 2.911, 1.327], [9.364, 5.929, 7.195], [0.688, 4.372, 7.602], [0.203, 1.182, 5.781], [9.521, 3.704, 3.884], [6.867, 5.195, 2.945], [0.035, 1.462, 3.078], [4.383, 3.632, 9.744], [5.247, 0.474, 10.943], [5.636, 3.575, 4.395], [3.16, 6.227, 7.819], [10.146, 8.157, 11.175], [4.766, 3.307, 6.819], [1.467, 3.659, 10.493], [5.194, 8.578, 9.166], [8.11, 8.676, 7.734], [6.265, 3.792, 0.556], [8.756, 7.198, 2.54], [0.023, 10.467, 10.319], [7.362, 4.341, 9.265], [2.303, 1.55, 7.552], [1.229, 6.757, 1.448], [7.859, 8.172, 4.924], [11.114, 6.12, 3.592], [4.32, 10.055, 4.676], [11.017, 2.26, 8.36], [11.26, 3.717, 1.734], [5.868, 1.64, 2.448], [8.284, 5.57, 0.386], [7.81, 1.845, 10.337], [2.016, 8.662, 3.476], [3.216, 0.968, 3.753], [9.373, 10.215, 4.431], [6.611, 1.678, 7.664], [7.735, 10.648, 6.315], [4.058, 3.895, 2.051], [9.884, 0.783, 0.69], [9.867, 3.832, 10.536], [5.544, 6.464, 0.572], [10.52, 8.548, 8.337], [3.321, 7.239, 10.555], [3.645, 9.017, 7.115], [11.42, 5.863, 9.751], [7.455, 4.332, 6.471], [8.684, 1.053, 3.143], [6.239, 6.559, 7.266], [6.833, 10.486, 3.541], [4.719, 10.821, 1.834], [3.051, 9.74, 0.287], [2.765, 0.26, 9.855], [4.411, 7.448, 5.16], [10.446, 7.961, 5.717], [1.952, 3.446, 5.348], [1.731, 8.551, 8.839]], "Ta": [[9.971, 2.544, 2.54], [10.279, 10.477, 0.36], [2.936, 8.727, 5.236], [7.69, 5.741, 8.031], [3.492, 0.182, 0.138], [4.793, 0.094, 3.563], [3.492, 7.813, 8.686], [1.017, 2.532, 6.697], [1.383, 6.765, 3.379], [9.136, 8.493, 9.576], [7.115, 6.404, 1.577], [6.403, 2.807, 6.117], [8.036, 8.995, 3.146], [7.939, 3.592, 10.953], [0.053, 3.954, 9.435], [7.944, 0.357, 4.75], [5.768, 3.507, 2.468], [9.358, 9.308, 6.42]]}}, "structure_relaxed_by_dft": {"cubic_cell_side_angstrom": 11.331, "positions_angstrom": {"La": [[1.931, 2.878, 2.869], [7.229, 0.508, 0.84], [4.444, 1.788, 8.653], [1.104, 10.836, 8.025], [8.763, 0.964, 8.153], [10.479, 5.691, 0.894], [0.382, 10.722, 4.005], [0.392, 6.682, 7.373], [3.643, 4.734, 11.229], [4.986, 8.625, 0.086], [8.937, 5.688, 4.697], [1.196, 8.347, 11.017], [5.942, 8.72, 6.34], [3.81, 5.176, 5.601]], "O": [[6.575, 8.268, 1.963], [8.423, 10.212, 10.074], [1.574, 9.848, 5.827], [1.836, 6.918, 5.349], [7.764, 7.025, 9.699], [0.166, 9.982, 1.58], [2.582, 5.295, 3.349], [2.699, 1.633, 1.0], [10.183, 10.632, 7.041], [8.356, 1.785, 5.82], [8.681, 9.899, 1.569], [6.017, 0.936, 4.979], [8.067, 2.873, 1.442], [9.272, 5.922, 7.154], [0.56, 4.328, 7.547], [0.203, 1.172, 5.734], [9.381, 3.608, 3.788], [6.846, 5.227, 2.955], [0.015, 1.434, 3.057], [4.346, 3.672, 9.614], [5.189, 0.456, 10.799], [5.87, 3.46, 4.336], [3.046, 6.1, 7.695], [10.001, 8.197, 11.109], [4.754, 3.266, 6.709], [1.466, 3.618, 10.445], [5.12, 8.56, 9.117], [7.99, 8.245, 7.601], [6.101, 3.887, 0.441], [8.748, 7.144, 2.481], [11.264, 10.438, 10.139], [7.359, 4.468, 9.164], [2.324, 1.59, 7.447], [1.219, 6.721, 1.395], [7.846, 8.013, 4.88], [11.018, 5.95, 3.497], [4.284, 9.968, 4.662], [10.943, 2.165, 8.348], [11.123, 3.628, 1.668], [5.844, 1.523, 2.443], [8.214, 5.5, 0.383], [7.692, 1.853, 10.231], [1.956, 8.591, 3.413], [3.139, 0.924, 3.713], [9.303, 10.058, 4.388], [6.599, 1.666, 7.666], [7.716, 10.463, 6.359], [4.196, 3.747, 2.148], [9.796, 0.925, 0.716], [9.756, 3.74, 10.541], [5.394, 6.42, 0.65], [10.338, 8.449, 8.238], [3.258, 7.128, 10.45], [3.653, 8.823, 6.989], [11.298, 5.826, 9.725], [7.377, 4.427, 6.444], [8.587, 0.977, 3.154], [5.956, 6.497, 7.223], [6.764, 10.301, 3.592], [4.677, 10.675, 1.789], [2.912, 9.677, 0.292], [2.718, 0.288, 9.732], [4.422, 7.367, 4.944], [10.475, 7.872, 5.586], [1.927, 3.48, 5.286], [1.751, 8.468, 8.694]], "Ta": [[9.834, 2.433, 2.433], [10.211, 10.482, 0.378], [2.924, 8.621, 5.14], [7.569, 5.951, 7.972], [3.43, 0.199, 0.128], [4.757, 0.101, 3.524], [3.497, 7.668, 8.582], [0.993, 2.554, 6.633], [1.377, 6.67, 3.332], [8.961, 8.472, 9.54], [7.036, 6.385, 1.54], [6.455, 2.815, 6.1], [8.054, 8.902, 3.117], [7.791, 3.624, 10.815], [0.021, 3.893, 9.425], [7.874, 0.3, 4.763], [5.962, 3.41, 2.413], [9.316, 9.08, 6.39]]}}, "run_times": ["melt and quench on the learned potential PET-MAD-S 1.6 (with VASP's single points, to correct its pressure), 4 runs (98 atoms): 5,837 to 9,389 s each on 4 vCPUs (AMD EPYC).", "r²SCAN+rVV10 relaxation in VASP, 6 runs (98 to 99 atoms): 537 to 20,572 s each on 16 vCPUs (AMD EPYC, Intel Xeon).", "r²SCAN response to a field in VASP, 4 runs (98 to 99 atoms): 2,999 to 4,716 s each on 16 vCPUs (AMD EPYC).", "r²SCAN+rVV10 force constants in VASP, 4 runs (98 to 99 atoms): 919 to 1,172 s each on 16 vCPUs (AMD EPYC, Intel Xeon).", "r²SCAN+rVV10 elastic constants in VASP, 6 runs (98 to 99 atoms): 1,387 to 2,446 s each on 16 vCPUs (AMD EPYC, Intel Xeon).", "HSE06 levels in VASP, 4 runs (98 to 99 atoms): 301 to 436 s each on 16 vCPUs (AMD EPYC).", "r²SCAN optical spectrum in VASP, 4 runs (98 to 99 atoms): 917 to 1,857 s each on 16 vCPUs (AMD EPYC, Intel Xeon).", "melt and quench on the learned potential PET-MAD-S 1.6, 2 runs (98 to 99 atoms): 5,279 to 5,441 s each on 4 vCPUs (Intel Xeon)."]}